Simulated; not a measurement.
{"formula": "Ta3Nb2Al", "space_group": "Cmmm", "property": "plasma frequency and Fermi velocity", "method": {"name": "r²SCAN", "program": "The DFT code and BoltzTraP2 26.3.1", "known_error": "In our tests on 28 metals, its plasma frequencies missed the measured ones by 13% in the median and were mostly too high, most of all in the magnets Fe and FeSn, at 1.7 and 2.6 times the measured."}, "notes": ["BoltzTraP2 interpolated the bands from 2106 irreducible k-points. The sums over the Fermi surface are at 300 K, without spin–orbit coupling. The plasma frequency is Drude's, unscreened. All electrons are taken to have one mean free path λ, which isn't calculated. Correlations that make electrons heavier are left out."], "structure": {"cell": {"a": 4.51, "b": 13.579, "c": 3.453}, "sites": [["Ta", "2a", 0, 0, 0], ["Ta", "4i", 0, 0.3292, 0], ["Nb", "4j", 0, 0.1598, 0.5], ["Al", "2c", 0.5, 0, 0.5]], "relaxed_in": "r²SCAN", "starting_structure": "a calculated one from the Alexandria database"}, "values": {"plasma_frequency_eV": 4.48, "rms_fermi_velocity_1e5_m_per_s": 4.01, "resistivity_times_mean_free_path_1e-16_ohm_m2": 10.6, "lowest_plasma_frequency_eV": 3.84, "highest_plasma_frequency_eV": 5.3, "resistivity_times_mean_free_path_along_best_axis_1e-16_ohm_m2": 7.73, "resistivity_times_mean_free_path_along_worst_axis_1e-16_ohm_m2": 14.7}, "ground_state": {"method": "r²SCAN", "program": "dft", "energy_above_hull_meV_per_atom": 70, "magnetic_order": "none"}, "notes_on_the_results": {"notes": ["The plasma frequency is 5.30 eV along c, 4.16 along b and 3.84 along a, with a root mean square of 4.48. On their own k-mesh, these sums have 0.84 states per eV and atom at the Fermi level.", "The resistivity times λ is 7.73 × 10⁻¹⁶ Ω m² along c, 11.8 along b and 14.7 along a, with a harmonic mean of 10.6."]}, "run_times": {"this_property": ["r²SCAN single point with band energies (6 atoms, 384 k-points, bands at 132 k-points): 13 s on 4 vCPUs (AMD EPYC).", "r²SCAN single point with band energies, 6 runs (6 atoms, 384 k-points): from 7 s (bands at 318 k-points) to 15 s (bands at 2,106 k-points) on 16 vCPUs (AMD EPYC), summing to 56 s.", "BoltzTraP2, band interpolation and Boltzmann transport, 4 runs (6 atoms, 6 bands): from 5 s (132 irreducible k-points) to 28 s (2,106 irreducible k-points) on 4 vCPUs (AMD EPYC), summing to 46 s.", "Together these used 19 vCPU-minutes."]}}